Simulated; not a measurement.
{"formula": "AmSb", "space_group": "Fm-3m", "property": "altermagnetism and spin splitting", "method": {"name": "r²SCAN+rVV10", "program": "dft", "known_error": "Its classing of a given order agreed with a second analysis for all 137 antiferromagnets in our tests, so it is as sure as the calculated order and structure."}, "notes": ["These values belong to the calculated collinear order, which may well not be the real one, and another order would have others.", "In the calculated order, spins are opposed in half of the Am–Am pairs at 4.48 Å and in all at 6.34 Å. The real crystal's pattern can be another.", "The values leave out spin–orbit coupling.", "The remaining notes are on the crystal's structure and ground state.", "Nearly all the compounds of Am from which the hull is built are copies of like elements' compounds, so a missing competing phase is likelier than usual.", "A partly filled 5f shell has several states in r²SCAN, and a calculation can end in one that is up to 0.1 eV per atom above the lowest, with another gap and another ranking of the magnetic orders. In our tests, r²SCAN's volumes for metals with moments on americium ran from 4 to 15% too large. In our tests against measurement, r²SCAN bound trivalent americium too weakly, by about 0.8 eV for each Am atom, and tetravalent by 0.4. So it can make americium divalent where it really isn't.", "The moments on americium are the spins alone, without the orbital moment. In trivalent americium, the usual kind, the orbital moment cancels the spin, so americium may really have no moment.", "DFT can miss strong correlation in the 5f bands of americium, so the real states at the Fermi level may be quite different.", "r²SCAN+rVV10 can give a metal moments that are too large, or that the real one lacks, and can choose the wrong order."], "caution": "The crystal's structure or ground state is in some doubt; see the notes after the results.", "values": {"is_altermagnet": false, "largest_spin_moment_within_a_sphere_μB": 6.37}, "structure": {"cell": {"a": 6.341}, "sites": [["Am", "4a", 0, 0, 0], ["Sb", "4b", 0.5, 0.5, 0.5]], "relaxed_in": "r²SCAN+rVV10", "starting_structure": "a measured one from the Crystallography Open Database"}, "ground_state": {"method": "r²SCAN+rVV10", "program": "dft", "energy_above_hull_meV_per_atom": 42, "magnetic_order": "antiferromagnetic"}, "notes_on_the_results": {"notes": ["It isn't an altermagnet, since a translation takes one spin's atoms to the other's, which makes the two spins' bands the same at every k-point. None of the orders that were searched is one.", "The remaining notes are on the crystal's structure and ground state.", "In its magnetic order, a distortion strains the crystal by up to 1.1%, which is averaged out in the structure that is given.", "Spin–orbit coupling takes the ground state's density of states at the Fermi level from 1.18 to 1.74 per eV per atom. So large a change may come from a sharp peak, and is then unreliable."]}}